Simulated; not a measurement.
{"formula": "C8H16", "space_group": "P2_1/c", "property": "orbital make-up of the electronic states", "method": {"name": "r²SCAN+rVV10, with Löwdin's projections of the states", "program": "our DFT code", "known_error": "In our tests on 61 crystals, our DFT code and VASP agreed within 0.05 eV on a centre and 1 point on a share nine times in ten, but another choice of orbitals often changes a share by 10 to 60% of itself, and typically moves a centre by 0.1 eV, or by 0.3 for an early metal's d and 0.7 for a metal's p."}, "notes": ["Our DFT code projects the states on free atoms' orbitals, made orthogonal by Löwdin's method, and our own script averages over energy, so counts and shares are approximate.", "A shell's centre is the mean energy of the middle 80% of its filled states, over all its element's atoms, and its marks are the means around their 10% and 90% points. Its count includes its share of the bonds, so a formally empty shell has one too.", "Energies are from the valence-band top, and states are counted down to −12 eV, or −17 for C 2p. A shell may have gaps between its marks, so its centre is a mean and needn't be a level. Weight in a distant band can pull a mark far out, and the centre too.", "The shares of the highest filled and the lowest empty state are means over any states that are degenerate with them. Those within 0.3 eV can differ, since a flatter band nearby can outweigh that state.", "The rest of the states lies in shells that aren't named, such as most elements' outer s, or in no orbital, as between the atoms.", "The remaining notes are on the crystal's structure and ground state.", "In a crystal of molecules, the gap in r²SCAN+rVV10 was typically 35 to 45% narrower than by G₀W₀ in our tests."], "values": {"filled_shells": {"C 2p": {"electrons_per_atom": 3.3, "centre_eV": -3.28, "lower_mark_eV": -8.5, "upper_mark_eV": -0.6}, "H 1s": {"electrons_per_atom": 0.8, "centre_eV": -3.71, "lower_mark_eV": -9.3, "upper_mark_eV": -0.7}}, "shares_within_0.3_eV_of_the_valence_band_top_percent": {"C 2p": 70, "H 1s": 29, "the rest": 1}, "shares_within_0.3_eV_of_the_conduction_band_bottom_percent": {"H 1s": 44, "C 2p": 17, "the rest": 39}, "shares_of_the_highest_filled_state_percent": {"C 2p": 71, "H 1s": 28, "the rest": 1}, "shares_of_the_lowest_empty_state_percent": {"H 1s": 47, "C 2p": 14, "the rest": 39}}, "structure": {"cell": {"a": 5.906, "b": 5.316, "c": 11.47, "beta": 103.34}, "sites": [["C", "4e", 0.042, 0.0422, 0.1293], ["C", "4e", 0.1332, 0.1537, 0.933], ["C", "4e", 0.2367, 0.0867, 0.064], ["C", "4e", 0.4042, 0.2112, 0.6264], ["H", "4e", 0.0485, 0.7215, 0.3666], ["H", "4e", 0.047, 0.1623, 0.4299], ["H", "4e", 0.1166, 0.5129, 0.7222], ["H", "4e", 0.2721, 0.1764, 0.885], ["H", "4e", 0.3114, 0.0335, 0.6285], ["H", "4e", 0.3331, 0.5907, 0.5656], ["H", "4e", 0.4843, 0.2369, 0.2189], ["H", "4e", 0.4566, 0.6766, 0.9201]], "relaxed_in": "r²SCAN+rVV10", "starting_structure": "a measured one from the Crystallography Open Database"}, "ground_state": {"method": "r²SCAN+rVV10", "program": "our DFT code", "energy_above_hull_meV_per_atom": 31, "magnetic_order": "none"}, "notes_on_the_results": {"notes": ["The remaining notes are on the crystal's structure and ground state.", "Its volume ends 8% smaller than in the measured structure from which it began. The calculation leaves out thermal and zero-point expansion."]}, "run_times": {"this_property": ["Our DFT code, r²SCAN+rVV10 single point with density of states (48 atoms, 75 k-points, 550-point k-mesh for the density of states): 49 s on 16 vCPUs (Intel Xeon)."]}}